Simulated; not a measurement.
{"formula": "PaMo2O8", "space_group": "Cm", "property": "refractive index and optical absorption", "method": {"name": "r²SCAN by independent particles, moved to HSE06's gap, without excitons, local fields, phonons or spin–orbit coupling", "program": "dft", "known_error": "We have no test on magnets, and in our tests on 54 other crystals with direct gaps over 1.2 eV, it missed the refractive index measured below the gap by 3% on average."}, "notes": ["Spin–orbit coupling, which is left out, may change the gap and this spectrum.", "The onsets share the error of HSE06's gap. In our one test on a magnet of a 4d or 5d metal HSE06's gap was about 2 eV wider than the measured one, and in 44 magnetic insulators of 3d metals it missed by 0.7 eV on average.", "Coordinates of k are in the reciprocal axes of the conventional cell.", "The remaining notes are on the crystal's structure and ground state.", "Few compounds of Pa have been made, so a missing competing phase is likelier than usual.", "r²SCAN can choose the wrong magnetic order, or give one to a crystal that really has none."], "caution": "Some of these results are doubtful; see the notes after them.", "values": {"refractive_index_at_long_wavelengths": 2.14, "electronic_permittivity": 4.56, "refractive_index_at_589_nm": 2.4, "refractive_index_at_589_nm_by_polarisation": {"perpendicular to the ab plane": 2.19, "along a": 2.41, "along b": 2.59}, "birefringence_at_long_wavelengths": 0.141, "birefringence_at_589_nm": 0.397, "abbe_number": null, "onset_of_direct_absorption_at_1_per_μm_eV": 1.82, "onset_above_band_gap_eV": 0.18, "onset_of_direct_absorption_at_10_per_μm_eV": 1.98, "direct_absorption_at_589_nm_per_μm": 10, "efficiency_of_an_ideal_solar_cell_0.5_μm_thick_by_direct_absorption_percent": 24.0}, "structure": {"cell": {"a": 9.925, "b": 6.251, "c": 6.153, "beta": 95.75}, "sites": [["Pa", "2a", 0, 0, 0], ["Mo", "2a", 0.3546, 0, 0.3232], ["Mo", "2a", 0.632, 0, 0.6948], ["O", "2a", 0.1757, 0, 0.2825], ["O", "2a", 0.4109, 0, 0.6027], ["O", "2a", 0.6511, 0, 0.424], ["O", "2a", 0.8195, 0, 0.8074], ["O", "4b", 0.0974, 0.2399, 0.8362], ["O", "4b", 0.4115, 0.2344, 0.1976]], "relaxed_in": "r²SCAN", "starting_structure": "a calculated one from the Alexandria database"}, "ground_state": {"method": "r²SCAN", "program": "dft", "energy_above_hull_meV_per_atom": 92, "magnetic_order": "ferromagnetic", "kind_of_order_is_decided_in_this_method": false}, "notes_on_the_results": {"notes": ["Every transition is moved up by 1.08 eV, which makes the least direct gap 1.73 eV, as in HSE06. The band gap in HSE06 is 1.64 eV, and without phonons nothing is absorbed between the two.", "The transition across r²SCAN's least direct gap, at the zone-boundary point k = (0, 0, 0.5), is weak: its Kane energy 2|p|²/m is 0.01 eV, as a mean over polarisations. No transition at that point up to 3.0 eV higher has a mean Kane energy of 1 eV.", "Some polarisation reaches 1 per μm at 1.76 eV, and at 1.92 eV all of them do, a spread of 0.16 eV. The first polarisation lies along b and the last at 31° from c, 90° apart.", "Up to 9 eV, the mean ε₂, smoothed by 0.1 eV, has peaks of 2.1 at 2.1 eV, 1.7 at 2.9 eV and 6.0 at 5.9 eV.", "Light of 589 nm lies above the direct gap, so the index there is the real part of a complex one, which we haven't tested and which can change fast with the wavelength. The mean index doesn't rise from 656 nm to 486, where it is 2.58 and 2.24, so it has no Abbe number.", "Sunlight (AM1.5G) offers 24.4 mA/cm² above the band gap of 1.64 eV, of which a film 500 nm thick on a mirror, with no reflection at its front, absorbs 19.5 by direct transitions. With only the radiative loss of a perfect absorber with that gap, a film's efficiency would be 24.0%. That is as uncertain as the absorption near the edge.", "The shift exceeds the gap that it corrects, so the strength of the absorption near the edge is uncertain. Where that absorption is strong, the index is uncertain too, even at long wavelengths. In a magnet one shift for all transitions is crude, and those within an ion's own shell, which colour many such crystals, are missing. With Pa, spin–orbit coupling could lower the edge by anything from almost nothing to about 1.2 eV, and no value from this spectrum is corrected for that. If p, d or f levels of Pa form a band edge, spin–orbit coupling mixes them, which can brighten a weak or forbidden transition, though not one that parity forbids, and can shrink the spread between polarisations. r²SCAN misplaces the f levels of Pa, so the transitions from or to them are unreliable.", "HSE06 can hold up moments and open a false gap in a compound of a 4d or 5d metal that is really a metal, as many ruthenates and molybdates are.", "The remaining notes are on the crystal's structure and ground state.", "The magnetic order is undecided, since the lowest states are too close to rank with confidence.", "Without a U, the gap in r²SCAN of a compound with moments on an open d shell can be several times too narrow."]}, "run_times": {"this_property": ["HSE06 single point with band energies (11 atoms, 48 k-points, bands at 5 k-points, spin-polarised): 2.0 min on 16 vCPUs (AMD EPYC).", "r²SCAN single point with independent-particle optics, 2 runs (11 atoms, 240 k-points, spin-polarised): 48 s (1 k-point for the optics, 38 empty bands) and 4.2 min (61 empty bands, k·p interpolation between the k-points) on 16 vCPUs (Intel Xeon).", "Together these used 1.9 vCPU-hours."]}}